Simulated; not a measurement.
{"formula": "Li2Cr2TiS6", "space_group": "C2/m", "property": "band gap", "method": {"name": "HSE06, without phonons or spin–orbit coupling", "program": "dft", "known_error": "In our tests on 44 magnetic insulators of 3d metals, HSE06 missed the measured gap, mostly an edge of absorption, by 0.7 eV on average, and was usually too wide."}, "notes": ["Whether the gap is direct is judged in the zone of the magnetic cell, which is twice as large as the crystal's primitive cell and folds its bands.", "HSE06 can open a false gap in a magnetic chalcogenide, pnictide or intermetallic compound of V, Cr, Fe, Co or Ni that is really a metal, or make a real gap far too wide: in one of our tests three times the measured one.", "The remaining notes are on the crystal's structure and ground state.", "r²SCAN can choose the wrong magnetic order, or give one to a crystal that really has none."], "values": {"band_gap_eV": 1.7, "gap_type": "direct", "least_direct_gap_eV": 1.7}, "structure": {"cell": {"a": 6.012, "b": 10.333, "c": 6.418, "beta": 108.09}, "sites": [["Li", "4g", 0, 0.1666, 0], ["Cr", "4h", 0, 0.3349, 0.5], ["Ti", "2c", 0, 0, 0.5], ["S", "4i", 0.2572, 0, 0.2733], ["S", "8j", 0.2419, 0.1693, 0.7229]], "relaxed_in": "r²SCAN", "starting_structure": "a calculated one from the Alexandria database"}, "ground_state": {"method": "r²SCAN", "program": "dft", "energy_above_hull_meV_per_atom": 7, "band_gap_eV": 1.09, "magnetic_order": "antiferromagnetic"}, "run_times": {"this_property": ["HSE06 single point with band energies (22 atoms, 18 k-points, bands at 7 k-points, spin-polarised): 47 s on 16 vCPUs (Intel Xeon)."]}}